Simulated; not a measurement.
{"formula": "FeTaSe3", "space_group": "P2_1/m", "property": "magnetic ground state among collinear orders", "method": {"name": "r²SCAN+rVV10", "program": "dft", "known_error": "On metals of V to Ni other than oxides and halides in our tests, it told rightly whether a magnet has a net moment or is an antiferromagnet in 82 of 96, made strong magnets' net moments 14% too large on average, and gave moments to 13 of 22 that have no magnetic order. Its competing phases and elements may have used any of our builds. Put on one zero, their energies agreed within 0.13 meV per atom in nine of ten, but about one magnetic run in fifty ended in another state."}, "notes": ["The moments are spins alone, and a site's is that within a sphere whose radius is about 0.4 of its atom's shortest bond.", "The values with spin–orbit coupling rest on a further run, with no atom moved and the spins started along c. All the others leave it out.", "Plain r²SCAN's moments in the antiferromagnetic metals that we tested were about right where the measured ones are large, but 1 to 2 μB too high where those are about 2 μB or less. Plain r²SCAN also gives moments, small or large, to many metals that have no magnetic order."], "caution": "Some of these results are doubtful; see the notes after them.", "values": {"magnetic_order": "antiferromagnetic", "kind_of_order_is_decided_in_this_method": true, "net_moment_μB_per_formula_unit": 0.0, "site_moments_μB": {"Fe": [2.7, -2.7], "Ta": [0.29, -0.29]}, "with_spin_orbit": {"sizes_of_spin_moments_μB": {"Fe": 2.71, "Ta": 0.29}}, "without_it_on_the_same_k_points": {"sizes_of_spin_moments_μB": {"Fe": 2.71, "Ta": 0.29}}, "list_of_orders": [{"order": "spins opposed in all of the Fe–Fe pairs at 2.85 Å, all at 5.87 Å, none at 6.95 Å and none at 8.10 Å", "energy_meV_per_magnetic_atom": -93}, {"order": "the ground state's order (spins opposed in all of the Fe–Fe pairs at 2.85 Å, all at 5.87 Å, none at 6.95 Å and all at 8.10 Å)", "energy_meV_per_magnetic_atom": -92}, {"order": "spins opposed in all of the Fe–Fe pairs at 2.85 Å, none at 5.87 Å, all at 6.95 Å and none at 8.10 Å", "energy_meV_per_magnetic_atom": -92}, {"order": "spins opposed in all of the Fe–Fe pairs at 2.85 Å, none at 5.87 Å, all at 6.95 Å and all at 8.10 Å", "energy_meV_per_magnetic_atom": -91}, {"order": "parallel spins", "energy_meV_per_magnetic_atom": 0}]}, "structure": {"cell": {"a": 6.998, "b": 3.51, "c": 9.862, "beta": 115.47}, "sites": [["Fe", "2e", 0.04, 0.25, 0.4051], ["Ta", "2e", 0.9627, 0.25, 0.812], ["Se", "2e", 0.2211, 0.25, 0.6794], ["Se", "2e", 0.3206, 0.25, 0.3326], ["Se", "2e", 0.7788, 0.25, 0.0001]], "relaxed_in": "r²SCAN+rVV10", "starting_structure": "a calculated one, made by putting other elements into a structure from the Materials Project or the Crystallography Open Database and relaxing it with the learned potential PET-OMat"}, "ground_state": {"method": "r²SCAN+rVV10", "program": "dft", "energy_above_hull_meV_per_atom": 11}, "notes_on_the_results": {"notes": ["By their coarse meshes of k-points, the list's energies can be several meV off.", "Spins are opposed in all of the Fe–Fe pairs at 2.79 Å and in none at 3.51 Å. The spins form alternating (1 0 −2) layers, 2.2 to 2.5 Å apart.", "This is the lowest state found from 18 collinear starts. The list's distances and energies, per Fe, are from rougher runs with fewer k-points, on the structure relaxed from parallel spins. With the two compared states relaxed and with the full k-points, this state lies 140 meV per Fe below parallel spins. The order that is lowest in the list has no final run to set against this one, so the pattern of the opposed spins is in doubt. The list leaves out further states, from −90 up.", "By our own fit to the orders' energies, the couplings compete. So a non-collinear order, which this search leaves out, may be lower.", "The ground state's bands, in r²SCAN+rVV10, touch or overlap only slightly, and that functional can close a real gap."]}}